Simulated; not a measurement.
{"formula": "Mn3AlB4", "space_group": "Pmmm", "property": "shifts of the vibrations at Γ with pressure", "method": {"name": "harmonic modes at Γ, from force constants by displacements in r²SCAN, in cells with 2% less and more volume, with the shape and atoms relaxed, in the same magnetic order", "program": "The DFT code, with our own scripts for the modes and their slopes", "known_error": "In our only test on a metal, Sb, the slope was nearly twice the measured one, while in 14 insulators without moments, half of 62 measured slopes, all under 10 cm⁻¹ per GPa, were met within 0.4."}, "notes": ["A Grüneisen parameter is −d ln ν/d ln V, and a slope is that times the frequency over the bulk modulus, both at zero pressure and 0 K.", "In our tests on 20 non-magnetic metals in r²SCAN, 1.5 times the k-points along each axis changed the highest line's Grüneisen parameter by 3% or less in 18, and by 10 and 14% in the other two.", "In our tests, two codes' Grüneisen parameters differed by up to 0.15 for lines above 170 cm⁻¹, and mostly by up to 0.4 for those from 90 to 150, and none under 90 was compared.", "The k-points can move a metal's low modes far: in our tests a denser mesh raised one by half in one metal, and made a large imaginary one real in another.", "The remaining notes are on the crystal's structure and ground state.", "r²SCAN can give a metal moments that are too large, or that the real one lacks, and can choose the wrong order."], "caution": "Some of these results are doubtful; see the notes after them.", "values": {"highest_mode_slope_cm-1_per_GPa": 4.9, "highest_mode_gruneisen_parameter": 0.76, "least_gruneisen_parameter_of_modes_from_50_cm-1": 0.58, "modes": [{"frequency_cm-1": 173, "symmetry": "B2g", "allowed_in": "Raman", "gruneisen_parameter": 0.72, "slope_cm-1_per_GPa": 0.9, "kinetic_energy_and_motion": "Mn 86%"}, {"frequency_cm-1": 182, "symmetry": "B3u", "allowed_in": "infrared", "gruneisen_parameter": 1.61, "slope_cm-1_per_GPa": 2.1, "kinetic_energy_and_motion": "Mn 85%"}, {"frequency_cm-1": 184, "symmetry": "B3g", "allowed_in": "Raman", "gruneisen_parameter": 1.32, "slope_cm-1_per_GPa": 1.8, "kinetic_energy_and_motion": "Mn 91%"}, {"frequency_cm-1": 210, "symmetry": "B2u", "allowed_in": "infrared", "gruneisen_parameter": 1.41, "slope_cm-1_per_GPa": 2.2, "kinetic_energy_and_motion": "Mn 77%, Al 21%"}, {"frequency_cm-1": 237, "symmetry": "Ag", "allowed_in": "Raman", "gruneisen_parameter": 1.57, "slope_cm-1_per_GPa": 2.7, "kinetic_energy_and_motion": "Mn 99%"}, {"frequency_cm-1": 266, "symmetry": "B3u", "allowed_in": "infrared", "gruneisen_parameter": 1.03, "slope_cm-1_per_GPa": 2.0, "kinetic_energy_and_motion": "Al 74%, Mn 23%"}, {"frequency_cm-1": 270, "symmetry": "B1u", "allowed_in": "infrared", "gruneisen_parameter": 1.52, "slope_cm-1_per_GPa": 3.0, "kinetic_energy_and_motion": "Mn 91%"}, {"frequency_cm-1": 278, "symmetry": "B2u", "allowed_in": "infrared", "gruneisen_parameter": 1.26, "slope_cm-1_per_GPa": 2.6, "kinetic_energy_and_motion": "Al 68%, Mn 31%"}, {"frequency_cm-1": 357, "symmetry": "B1u", "allowed_in": "infrared", "gruneisen_parameter": 1.29, "slope_cm-1_per_GPa": 3.4, "kinetic_energy_and_motion": "Al 60%, Mn 30%"}, {"frequency_cm-1": 433, "symmetry": "B2u", "allowed_in": "infrared", "gruneisen_parameter": 1.77, "slope_cm-1_per_GPa": 5.6, "kinetic_energy_and_motion": "B 79%, Mn 20%"}, {"frequency_cm-1": 469, "symmetry": "B3g", "allowed_in": "Raman", "gruneisen_parameter": 1.4, "slope_cm-1_per_GPa": 4.8, "kinetic_energy_and_motion": "B 92%"}, {"frequency_cm-1": 489, "symmetry": "B2g", "allowed_in": "Raman", "gruneisen_parameter": 0.99, "slope_cm-1_per_GPa": 3.5, "kinetic_energy_and_motion": "B 89%"}, {"frequency_cm-1": 497, "symmetry": "B1u", "allowed_in": "infrared", "gruneisen_parameter": 1.97, "slope_cm-1_per_GPa": 7.2, "kinetic_energy_and_motion": "B 73%, Al 19%"}, {"frequency_cm-1": 498, "symmetry": "B3u", "allowed_in": "infrared", "gruneisen_parameter": 0.76, "slope_cm-1_per_GPa": 2.8, "kinetic_energy_and_motion": "B 93%"}, {"frequency_cm-1": 524, "symmetry": "B3u", "allowed_in": "infrared", "gruneisen_parameter": 0.89, "slope_cm-1_per_GPa": 3.4, "kinetic_energy_and_motion": "B 85%"}, {"frequency_cm-1": 539, "symmetry": "B2g", "allowed_in": "Raman", "gruneisen_parameter": 0.87, "slope_cm-1_per_GPa": 3.5, "kinetic_energy_and_motion": "B 97%"}, {"frequency_cm-1": 559, "symmetry": "Ag", "allowed_in": "Raman", "gruneisen_parameter": 1.37, "slope_cm-1_per_GPa": 5.6, "kinetic_energy_and_motion": "B 99%"}, {"frequency_cm-1": 728, "symmetry": "B1u", "allowed_in": "infrared", "gruneisen_parameter": 0.58, "slope_cm-1_per_GPa": 3.1, "kinetic_energy_and_motion": "B 98%; stretches B–B"}, {"frequency_cm-1": 840, "symmetry": "Ag", "allowed_in": "Raman", "gruneisen_parameter": 0.95, "slope_cm-1_per_GPa": 5.8, "kinetic_energy_and_motion": "B 99%; stretches B–B"}, {"frequency_cm-1": 864, "symmetry": "B3g", "allowed_in": "Raman", "gruneisen_parameter": 1.09, "slope_cm-1_per_GPa": 6.9, "kinetic_energy_and_motion": "B 99%; stretches B–B"}, {"frequency_cm-1": 882, "symmetry": "B2u", "allowed_in": "infrared", "gruneisen_parameter": 0.76, "slope_cm-1_per_GPa": 4.9, "kinetic_energy_and_motion": "B 99%; stretches B–B"}], "bulk_modulus_GPa": 137, "percent_change_of_axes_for_1_percent_of_volume": {"a": 0.64, "b": 0.19, "c": 0.17}}, "structure": {"cell": {"a": 2.95, "b": 2.976, "c": 8.13}, "sites": [["Mn", "1a", 0, 0, 0], ["Mn", "2r", 0, 0.5, 0.3017], ["Al", "1d", 0.5, 0, 0.5], ["B", "2s", 0.5, 0, 0.2197], ["B", "2t", 0.5, 0.5, 0.1074]], "relaxed_in": "r²SCAN", "starting_structure": "a guess, made by putting other elements into another crystal's structure, and relaxing or resizing it with learned potentials"}, "ground_state": {"method": "r²SCAN", "program": "dft", "energy_above_hull_meV_per_atom": 0, "magnetic_order": "antiferromagnetic"}, "notes_on_the_results": {"notes": ["If it's really a metal, free electrons largely hide the infrared lines.", "A separate calculation of its harmonic spectrum, by frozen waves, found no imaginary mode at its own wavevectors."]}, "run_times": {"this_property": ["r²SCAN relaxation in a fixed cell, 6 runs (16 atoms, 576 k-points, spin-polarised): from 18 s (3 steps) to 37 s (4 steps) on 16 vCPUs (AMD EPYC), summing to 2.4 min.", "r²SCAN finite-difference Γ-point phonons with their ground state, 3 runs (16 atoms, 576 k-points, spin-polarised): 23 to 28 min each on 16 vCPUs (Intel Xeon), summing to 74 min.", "Together these used 20 vCPU-hours."]}}